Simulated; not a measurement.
{"formula": "ZnGaON", "space_group": "P1", "property": "band gap", "method": {"name": "HSE06, without phonons or spin–orbit coupling, but for the values that name the coupling", "program": "dft", "known_error": "In our tests on 27 semiconductors to which it gave under 1 eV, HSE06 missed the measured gap by 0.2 eV on average."}, "notes": ["The change that spin–orbit coupling makes to the gap is from HSE06 made self-consistent with it."], "caution": "The crystal's structure or ground state is in some doubt; see the notes after the results.", "values": {"band_gap_eV": 0.48, "gap_type": "direct", "valence_top_at": "Γ", "conduction_bottom_at": "Γ", "least_direct_gap_eV": 0.48, "band_gap_with_spin_orbit_eV": 0.48, "least_direct_gap_with_spin_orbit_eV": 0.48}, "structure": {"cell": {"a": 6.443, "b": 6.447, "c": 10.402, "alpha": 89.97, "beta": 89.87, "gamma": 60.15}, "sites": [["Zn", "1a", 0, 0, 0], ["Zn", "1a", 0.01, 0.495, 0.0006], ["Zn", "1a", 0.1656, 0.6671, 0.7613], ["Zn", "1a", 0.1763, 0.1584, 0.7565], ["Zn", "1a", 0.504, 0.4891, 0.5204], ["Zn", "1a", 0.515, 0.4848, 0.0039], ["Zn", "1a", 0.6721, 0.6709, 0.2674], ["Zn", "1a", 0.68, 0.6665, 0.7565], ["Ga", "1a", 0.0067, 0.9952, 0.5211], ["Ga", "1a", 0.0177, 0.4921, 0.526], ["Ga", "1a", 0.1774, 0.6577, 0.2727], ["Ga", "1a", 0.1878, 0.1572, 0.2701], ["Ga", "1a", 0.508, 0.0033, 0.5213], ["Ga", "1a", 0.5133, 0.0011, 0.0144], ["Ga", "1a", 0.6698, 0.1567, 0.2716], ["Ga", "1a", 0.6798, 0.1506, 0.7629], ["O", "1a", 0.0117, 0.9937, 0.2117], ["O", "1a", 0.023, 0.4868, 0.2086], ["O", "1a", 0.1789, 0.663, 0.9648], ["O", "1a", 0.1894, 0.1532, 0.9664], ["O", "1a", 0.5035, 0.4884, 0.2121], ["O", "1a", 0.5154, 0.482, 0.7115], ["O", "1a", 0.6671, 0.6758, 0.9656], ["O", "1a", 0.6828, 0.6664, 0.4582], ["N", "1a", 0.0003, 0.9994, 0.7027], ["N", "1a", 0.0106, 0.4914, 0.7051], ["N", "1a", 0.1664, 0.6671, 0.4521], ["N", "1a", 0.1753, 0.1617, 0.452], ["N", "1a", 0.5058, 0.0029, 0.201], ["N", "1a", 0.5109, 0.9991, 0.701], ["N", "1a", 0.6705, 0.157, 0.9498], ["N", "1a", 0.6819, 0.1536, 0.4511]], "relaxed_in": "r²SCAN", "starting_structure": "a calculated one from the Open Quantum Materials Database"}, "ground_state": {"method": "r²SCAN", "program": "dft", "energy_above_hull_meV_per_atom": 91, "band_gap_eV": 0.0, "magnetic_order": "none"}, "notes_on_the_results": {"notes": ["The remaining notes are on the crystal's structure and ground state.", "The crystal lies 91 meV per atom above another structure of this formula, one from our own calculations in space group P3m1.", "The ground state's bands, in r²SCAN, touch or overlap only slightly, and that functional can close a real gap."]}, "run_times": {"this_property": ["HSE06 single point with band energies, 4 runs (32 atoms): from 68 s (32 k-points, bands at 7 k-points) to 1.8 min (60 k-points, bands at 6 k-points) on 32 vCPUs (AMD EPYC), summing to 5.8 min.", "HSE06 single point with band energies, 2 runs (32 atoms, 12 k-points, bands at 7 k-points): 44 to 54 s each on 16 vCPUs (AMD EPYC).", "r²SCAN+SOC single point with band energies (32 atoms, 75 k-points, with a search for the band edges over many further k-points): 2.0 min on 16 vCPUs (AMD EPYC).", "HSE06+SOC single point with band energies, 2 runs (32 atoms, 32 k-points): 16 min (bands at 2 k-points) and 24 min (bands at 7 k-points) on 16 vCPUs (AMD EPYC).", "Together these used 15 vCPU-hours."]}}